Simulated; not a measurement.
{"material": "amorphous SiO₂/largely crystalline HfO₂ with an oxide layer of In", "family": "dipole layers between amorphous silica and largely crystalline hafnia", "design": {"dopant": "In", "codopant": null, "share": 50}, "added_cations_1e14_per_cm2": {"In": 7.26}, "method": "Learned potentials made this structure. NEP89 quenched the two films, and PET-MAD relaxed them, and then, with every mass set to 25 u, melted the middle of the stack at 5000 K, held it at 3200 K for 4.5 ps, cooled it to 1400 K in 9 ps and then to 100 K, and relaxed it. r²SCAN at 500 eV (PAW, Γ point, dipole correction) then relaxed it for up to 12 steps, towards 0.12 eV/Å. Atoms tagged 0 stayed where the potentials put them, and those tagged 2 moved as one body. The undoped stacks' and crystalline oxides' values were calculated beforehand in the DFT code, with the same PAW files. A threshold shift is the vacuum step of a blank, which is the same stack with a layer of HfO₂, less this stack's.", "check_against_measurements": "This method missed its check: for six elements, differences between mean shifts were 0.32 V off, where 0.25 was allowed and predicting no change gives 0.44. That supports a large change's direction, and not its size. The other quantities are unchecked. No measured shift was compared for In.", "limits": "There is no silicon channel, gate metal or fixed charge, and the layer was put at the interface by hand. The potentials have no explicit long-range electrostatics. PET-MAD's energies favour large dipoles more than r²SCAN's do, so it probably exaggerates differences between layers. The slab's free faces can set its gap. The melt's height is fixed by an assumed volume for each oxide, which the added thickness mostly repeats.", "note": "This is one small glass. Its step scatters from glass to glass by 0.6 to 1.2 V, depending on the layer, so only the mean of many is a prediction. A state's shares are as the DFT code divides it among the atoms, and another division would give other shares.", "zero_of_the_shifts": "The blank only adds HfO₂ to HfO₂, which should shift nothing, yet its vacuum step lies 0.26 ± 0.05 V from that of the stack with no layer, for an unknown cause. So the zero of these shifts is unsure by about that much, and those from the blank were mostly more negative than the measured ones. This layer's mean shift is negative from the blank and positive from the stack with no layer, so the calculation doesn't show which way it moves a threshold.", "threshold_shift_of_all_cells_V": {"mean": -0.026, "standard_error": 0.066, "cells": 124, "mean_from_the_stack_with_no_layer": 0.25}, "r2SCAN": {"vacuum_step_hafnia_less_silica_eV": -0.923, "slab_gap_eV": 3.087, "highest_filled_state_shares": {"Si": 0.03, "O": 0.96, "Hf": 0.0, "In": 0.01}, "lowest_empty_state_shares": {"Si": 0.06, "O": 0.51, "Hf": 0.03, "In": 0.4}, "threshold_shift_V": 0.527, "largest_force_left_eV_per_angstrom": 0.053, "dopants": {"In": {"effective_coordination_number": 4.81, "oxygen_bond_angstrom": 2.123, "share_of_its_oxygens_on_Si": 0.77, "share_of_its_oxygens_on_Hf": 0.37}}, "Si_O_Si_bridges": 33, "oxygens_on_one_Si": 30, "O_O_bonds": 0}, "structure_from_the_learned_potentials": {"cell_angstrom": [10.5, 10.5, 30.0], "elements": "Si O O Si Si Si Si O O Si Si O Si O O O O O O Si O O Si O O O O Si O Si O Si O O O O O O Si O O O Si O Si O Si Si O Si O Si Si O O Si O O O O O O O Si O Si O O O O O O O O O O Hf O O O O O O Hf Hf O Hf Hf Hf Hf O Hf O O Hf Hf Hf O O O O O O Hf Hf O O O O O O O Hf O O Hf O O O O O Hf O Hf O O O O O O O Hf O Hf O Hf Hf O O O Hf O Hf Hf O O In O O In In O In O O In O In In O O O In O", "tags": "11100111110010101000110110011010100010101011100001110010100110110111010111121121121111111211121121112122112111212211122121112212122112112111221111111111111111111111", "positions_angstrom": [[1.495, 10.258, 15.117], [3.471, 3.305, 15.169], [4.3, 0.75, 12.218], [3.596, 3.694, 6.615], [5.059, 10.08, 8.434], [8.999, 3.098, 14.177], [3.35, 4.548, 16.222], [9.704, 8.305, 10.764], [5.33, 0.997, 15.095], [10.059, 7.477, 12.108], [6.963, 6.134, 8.202], [6.933, 4.547, 8.492], [9.078, 9.782, 10.813], [4.485, 0.013, 5.224], [3.762, 6.032, 13.258], [4.47, 0.942, 7.738], [1.987, 0.124, 10.886], [0.477, 1.61, 7.882], [4.698, 9.013, 7.287], [1.615, 8.083, 7.073], [3.07, 9.339, 18.061], [10.091, 5.868, 9.35], [4.222, 6.594, 6.567], [2.118, 2.792, 11.928], [8.629, 3.889, 10.424], [10.227, 4.294, 7.224], [6.672, 10.283, 8.601], [6.131, 9.974, 15.04], [3.534, 4.369, 10.557], [5.058, 1.201, 6.221], [9.812, 2.597, 12.94], [3.952, 9.093, 5.823], [9.806, 0.139, 9.664], [4.401, 7.62, 5.287], [2.312, 8.982, 5.864], [0.42, 6.954, 7.001], [5.908, 6.367, 15.054], [8.428, 6.353, 7.499], [4.4, 3.278, 9.66], [5.656, 6.439, 7.31], [7.494, 9.719, 11.02], [4.059, 3.789, 8.162], [3.537, 0.512, 10.802], [3.658, 1.877, 9.914], [7.415, 3.369, 9.441], [4.502, 2.638, 5.77], [7.608, 0.792, 7.702], [0.862, 3.185, 7.699], [8.03, 2.126, 8.574], [9.746, 5.055, 10.699], [6.294, 6.442, 12.559], [1.969, 3.896, 10.698], [9.959, 5.845, 7.74], [2.048, 3.235, 6.598], [1.808, 8.623, 15.152], [10.395, 0.1, 8.135], [6.823, 6.998, 9.548], [1.39, 3.783, 9.125], [3.802, 5.15, 5.966], [4.424, 9.847, 9.923], [9.596, 0.017, 12.191], [8.996, 0.065, 7.273], [2.794, 6.032, 15.949], [5.244, 5.697, 13.663], [0.916, 9.347, 7.874], [10.048, 2.574, 17.138], [5.959, 3.042, 10.137], [6.615, 9.325, 13.642], [6.688, 1.162, 6.386], [0.704, 4.698, 11.319], [2.917, 7.122, 7.482], [9.201, 6.079, 11.856], [3.46, 10.029, 20.763], [8.619, 1.813, 17.492], [7.354, 4.137, 16.842], [6.762, 0.287, 24.776], [6.083, 2.993, 15.518], [5.14, 9.192, 16.026], [8.692, 6.063, 23.136], [5.44, 9.963, 18.718], [5.598, 4.111, 13.879], [9.956, 4.023, 22.394], [9.036, 10.374, 20.288], [4.402, 0.286, 17.091], [9.671, 5.275, 16.109], [6.426, 5.96, 21.936], [1.674, 0.268, 18.741], [5.292, 5.945, 20.291], [0.014, 2.436, 21.208], [5.289, 5.863, 23.645], [6.41, 8.39, 20.83], [5.647, 2.244, 21.775], [5.282, 6.973, 18.587], [3.602, 9.454, 23.604], [7.108, 10.081, 19.958], [10.348, 5.952, 21.905], [7.628, 7.641, 22.429], [3.559, 4.892, 19.85], [4.896, 4.618, 16.824], [9.169, 8.057, 13.395], [6.674, 4.864, 24.619], [1.358, 3.641, 20.193], [0.394, 7.564, 22.9], [5.522, 9.906, 23.585], [4.149, 8.6, 19.607], [9.052, 3.002, 20.024], [7.436, 2.73, 22.686], [3.924, 7.273, 21.299], [5.951, 4.132, 19.555], [10.386, 5.886, 19.93], [2.014, 2.526, 22.52], [9.161, 7.728, 20.942], [2.766, 0.598, 22.348], [6.087, 7.934, 23.756], [1.788, 0.635, 13.783], [9.21, 7.296, 18.867], [2.42, 7.02, 18.931], [6.407, 0.319, 21.968], [4.648, 4.15, 22.622], [8.221, 6.744, 16.174], [3.535, 6.594, 24.147], [2.856, 4.029, 21.664], [5.51, 2.154, 17.409], [6.47, 6.042, 17.095], [8.57, 9.32, 23.047], [9.914, 0.855, 22.491], [0.363, 5.877, 14.814], [8.926, 2.45, 24.725], [3.27, 1.425, 18.443], [1.862, 5.689, 22.113], [4.482, 1.34, 23.172], [7.561, 3.068, 18.818], [2.593, 3.978, 17.573], [8.204, 0.979, 23.606], [7.782, 5.984, 18.715], [10.145, 9.504, 21.775], [8.328, 4.106, 23.821], [0.354, 9.202, 18.158], [8.042, 8.907, 18.397], [3.997, 2.453, 20.665], [2.485, 7.722, 22.903], [1.48, 9.653, 22.652], [4.196, 3.156, 18.736], [1.46, 5.234, 18.874], [2.524, 0.384, 16.188], [1.11, 7.462, 12.346], [6.474, 8.024, 11.212], [6.632, 1.665, 19.908], [7.63, 10.175, 15.754], [7.83, 6.647, 14.041], [0.711, 1.27, 12.056], [10.002, 3.055, 15.561], [2.023, 6.755, 14.003], [7.69, 2.215, 14.569], [0.143, 6.534, 17.513], [9.193, 10.203, 17.221], [10.286, 4.053, 17.759], [8.679, 10.081, 13.948], [3.437, 2.009, 13.542], [1.131, 0.74, 20.579], [10.344, 10.379, 15.374], [0.563, 1.48, 17.657], [1.84, 7.823, 17.097], [8.53, 4.663, 14.337]]}, "structure_after_r2SCAN": {"cell_angstrom": [10.5, 10.5, 30.0], "elements": "Si O O Si Si Si Si O O Si Si O Si O O O O O O Si O O Si O O O O Si O Si O Si O O O O O O Si O O O Si O Si O Si Si O Si O Si Si O O Si O O O O O O O Si O Si O O O O O O O O O O Hf O O O O O O Hf Hf O Hf Hf Hf Hf O Hf O O Hf Hf Hf O O O O O O Hf Hf O O O O O O O Hf O O Hf O O O O O Hf O Hf O O O O O O O Hf O Hf O Hf Hf O O O Hf O Hf Hf O O In O O In In O In O O In O In In O O O In O", "tags": "11100111110010101000110110011010100010101011100001110010100110110111010111121121121111111211121121112122112111212211122121112212122112112111221111111111111111111111", "positions_angstrom": [[1.314, 9.912, 14.978], [3.271, 3.006, 15.029], [4.193, 0.568, 12.17], [3.596, 3.694, 6.615], [5.059, 10.08, 8.434], [8.954, 2.709, 14.049], [3.242, 4.199, 16.115], [9.692, 8.19, 10.698], [5.221, 0.645, 14.958], [9.988, 7.41, 12.085], [6.963, 6.134, 8.202], [6.933, 4.547, 8.492], [9.013, 9.645, 10.738], [4.485, 0.013, 5.224], [3.75, 5.789, 13.258], [4.47, 0.942, 7.738], [1.944, 0.022, 10.686], [0.477, 1.61, 7.882], [4.698, 9.013, 7.287], [1.615, 8.083, 7.073], [2.904, 8.915, 17.873], [10.09, 5.821, 9.354], [4.222, 6.594, 6.567], [2.023, 2.624, 11.856], [8.628, 3.833, 10.417], [10.227, 4.294, 7.224], [6.672, 10.283, 8.601], [5.886, 9.568, 14.808], [3.508, 4.287, 10.594], [5.058, 1.201, 6.221], [9.79, 2.395, 12.776], [3.952, 9.093, 5.823], [9.792, 0.087, 9.669], [4.401, 7.62, 5.287], [2.312, 8.982, 5.864], [0.42, 6.954, 7.001], [5.921, 6.062, 15.016], [8.428, 6.353, 7.499], [4.384, 3.239, 9.656], [5.656, 6.439, 7.31], [7.442, 9.562, 10.92], [4.059, 3.789, 8.162], [3.493, 0.422, 10.714], [3.66, 1.828, 9.9], [7.398, 3.359, 9.432], [4.502, 2.638, 5.77], [7.608, 0.792, 7.702], [0.862, 3.185, 7.699], [8.03, 2.126, 8.574], [9.755, 4.979, 10.686], [6.3, 6.121, 12.537], [1.946, 3.804, 10.702], [9.959, 5.845, 7.74], [2.048, 3.235, 6.598], [1.608, 8.278, 15.047], [10.395, 0.1, 8.135], [6.811, 6.965, 9.579], [1.39, 3.783, 9.125], [3.802, 5.15, 5.966], [4.394, 9.791, 9.876], [9.518, -0.18, 12.148], [8.996, 0.065, 7.273], [2.662, 5.679, 15.865], [5.237, 5.416, 13.638], [0.916, 9.347, 7.874], [9.93, 2.109, 17.032], [5.946, 3.017, 10.12], [6.34, 9.062, 13.344], [6.688, 1.162, 6.386], [0.709, 4.645, 11.337], [2.917, 7.122, 7.482], [9.172, 5.971, 11.857], [3.196, 9.529, 20.575], [8.476, 1.349, 17.324], [7.252, 3.679, 16.736], [6.559, -0.215, 24.658], [6.034, 2.591, 15.388], [4.844, 8.805, 15.751], [8.489, 5.561, 23.018], [5.251, 9.473, 18.55], [5.541, 3.804, 13.865], [9.753, 3.521, 22.277], [8.826, 9.855, 20.184], [4.235, -0.136, 16.933], [9.624, 4.832, 16.02], [6.227, 5.461, 21.821], [1.527, -0.207, 18.666], [5.102, 5.467, 20.184], [-0.185, 1.945, 21.091], [5.086, 5.361, 23.528], [6.206, 7.903, 20.713], [5.451, 1.744, 21.664], [5.165, 6.493, 18.484], [3.399, 8.952, 23.486], [6.896, 9.58, 19.821], [10.148, 5.457, 21.794], [7.425, 7.139, 22.312], [3.375, 4.418, 19.751], [4.798, 4.221, 16.672], [8.993, 7.927, 13.323], [6.471, 4.362, 24.502], [1.166, 3.171, 20.084], [0.191, 7.062, 22.782], [5.319, 9.404, 23.468], [3.939, 8.095, 19.44], [8.861, 2.499, 19.884], [7.233, 2.228, 22.568], [3.735, 6.789, 21.188], [5.801, 3.683, 19.411], [10.304, 5.505, 19.823], [1.811, 2.024, 22.403], [8.951, 7.228, 20.832], [2.563, 0.096, 22.231], [5.884, 7.432, 23.638], [1.59, 0.291, 13.633], [9.124, 6.881, 18.743], [2.329, 6.629, 18.822], [6.204, -0.183, 21.851], [4.445, 3.648, 22.505], [8.213, 6.3, 16.097], [3.332, 6.093, 24.03], [2.655, 3.526, 21.56], [5.374, 1.74, 17.28], [6.396, 5.615, 16.999], [8.367, 8.818, 22.929], [9.711, 0.353, 22.373], [0.222, 5.522, 14.657], [8.724, 1.948, 24.608], [3.104, 0.978, 18.316], [1.66, 5.187, 21.996], [4.279, 0.839, 23.054], [7.37, 2.562, 18.678], [2.49, 3.59, 17.454], [8.001, 0.477, 23.489], [7.725, 5.552, 18.584], [9.937, 9.002, 21.672], [8.125, 3.604, 23.703], [0.162, 8.726, 18.056], [7.858, 8.444, 18.244], [3.818, 1.984, 20.54], [2.282, 7.22, 22.786], [1.278, 9.151, 22.534], [4.041, 2.692, 18.611], [1.361, 4.796, 18.8], [2.384, 0.054, 16.011], [1.031, 7.38, 12.361], [6.426, 7.879, 11.342], [6.434, 1.171, 19.78], [7.378, 9.656, 15.568], [7.926, 6.248, 13.933], [0.624, 1.059, 11.861], [9.926, 2.61, 15.45], [1.927, 6.411, 13.893], [7.682, 1.717, 14.369], [0.097, 6.05, 17.419], [8.994, 9.719, 17.048], [10.174, 3.582, 17.662], [8.442, 9.992, 13.815], [3.221, 1.694, 13.498], [0.941, 0.275, 20.483], [10.166, 10.06, 15.277], [0.42, 1.018, 17.605], [1.685, 7.408, 16.957], [8.399, 4.221, 14.29]]}, "run_times": ["melt and quench of 2 cells with the learned potential PET-MAD, 64 runs (164 atoms): 2,241 to 4,167 s each on 4 vCPUs (AMD EPYC, Intel Xeon).", "r²SCAN relaxation, 127 runs (164 atoms): 98 to 1,196 s each on 16 vCPUs (AMD EPYC, Intel Xeon).", "HSE06 single point, 4 runs (164 atoms): 420 to 508 s each on 16 vCPUs (AMD EPYC)."]}